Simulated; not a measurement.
{"material": "Au(111) on MoN-ended MoN(11−20) (δ-MoN structure)", "family": "metal films on conducting carbides and nitrides", "design": {"metal": "Au(111)", "substrate": "MoN(11-20):MoN"}, "interface": "Au(111) on MoN-ended MoN(11−20) (δ-MoN structure)", "metal_structure": "fcc", "model": "A clean film on a clean face, at 0 K. It is strained to a common cell with at least six of its atoms to a layer, and never to a smaller one or a multiple of that, even where the two lattices match, so it usually meets the face at many different sites. The work of adhesion is the work to part them, or twice the metal's surface energy if that is less. The contact angle follows from it by the Young–Dupré equation.", "method": "r²SCAN+rVV10 with PAW at 450 eV, in the DFT code. The learned potential PET-MAD searched for the face's reconstruction and the film's placing, and DFT relaxed the lowest that it found, with the ceramic's lower half held and the film's outer layers rigid. There is no dipole correction. Each material's crystal and surface energy, and an insulator's band edges, were calculated once beforehand, and aren't among this design's timed runs.", "check_against_measurements": {"summary": "The work of adhesion was compared with published wetting, mostly read at second hand (Samsonov 1980, Xiao 1996, Nicholas 1998, Frage 2002, and others). Nearly all is of liquid drops, whose works were divided by 0.78, the median ratio of the liquids' measured tensions to the calculated surface energies. Only six pairs on these crystals were scored, too few for a verdict. Changes between Ag, Cu, Co and Ni on TiN were 0.89 J/m² off, against 1.68 for predicting none. The one change of substrate was 2.7 J/m² off, against a single doubtful angle for Co on ZrN, so the least change is supported only for a change of metal. On TiN and TiC, Ag, Cu, Co and Sn came out 0.5 to 1.2 J/m² too high. Pairs that reacted in the laboratory or were disputed were left out, though some are allowed here, such as Co on TiC. The angle was not scored, and the height is unchecked. Those six are all on the rock salt structure. Two that were found later, Cu on Mo₂C and Ag on Ti₂SnC, were missed by 0.1 and 0.2 J/m². The second was calculated to wet fully, so its value is just twice silver's surface energy. The other structures are unchecked, as are films of Sb, Bi and compounds.", "properties": {"work of adhesion": {"bar": "missed, with an error in a change of 1.30 J/m² where at most 0.45 was allowed, on 4 independent changes where 8 were needed", "least_change_taken_as_resolved": "1.5 J/m²"}}}, "warnings": ["This face's ending names its highest atoms, or an ionic crystal's highest cation, which needn't make up its whole outer plane."], "work_of_adhesion_J_per_m2": 2.28, "work_to_part_J_per_m2": 2.28, "work_to_part_before_sides_relax_J_per_m2": 2.52, "work_to_part_by_PET_MAD_J_per_m2": 1.45, "contact_angle_degrees": 30, "metal_surface_energy_J_per_m2": 1.22, "ceramic_surface_energy_mean_of_both_faces_J_per_m2": 2.89, "first_layer_above_highest_ceramic_atom_angstrom": 2.42, "first_layer_to_nearest_ceramic_atom": {"Au–Mo": {"least_angstrom": 2.82, "mean_angstrom": 2.91}, "Au–N": {"least_angstrom": 2.62, "mean_angstrom": 2.96}}, "in_the_top_angstrom_of_a_cell_of_the_bare_face": "4 N and 4 Mo", "area_angstrom2": 55.8, "film_principal_strains": [-0.013, -0.0291], "angle_as_laid_between_film_shortest_in_plane_bond_and_face_shortest_repeat_degrees": 0.0, "k_mesh": [5, 3, 1], "crystals": ["MoN is indexed in P63mc, with a = 5.723 Å, c = 5.630 Å, as DFT relaxed it. It started from the Crystallography Open Database's entry 1532798, which PET-MAD relaxed first."], "structure_relaxed_by_PET_MAD": {"cell_angstrom": [[0.0, 5.63, 0.0], [-9.913, 0.0, 0.0], [0.0, 0.0, 29.002]], "elements": ["Mo", "Mo", "N", "N", "N", "N", "Mo", "Mo", "Mo", "N", "N", "N", "Mo", "Mo", "N", "Mo", "Mo", "Mo", "N", "N", "N", "N", "Mo", "Mo", "N", "N", "N", "Mo", "Mo", "Mo", "Mo", "N", "Mo", "Mo", "N", "N", "N", "N", "Mo", "Mo", "N", "N", "Mo", "N", "Mo", "Mo", "Mo", "N", "Au", "Au", "Au", "Au", "Au", "Au", "Au", "Au", "Au", "Au", "Au", "Au", "Au", "Au", "Au", "Au", "Au", "Au", "Au", "Au", "Au", "Au", "Au", "Au", "Au", "Au", "Au", "Au", "Au", "Au", "Au", "Au"], "positions_angstrom": [[-7.475, 2.851, 6.731], [-2.439, 0.038, 6.731], [-3.948, 1.352, 6.703], [-5.965, 4.166, 6.704], [-2.324, 4.293, 5.5], [-7.59, 1.477, 5.5], [-7.416, 0.028, 6.699], [-2.496, 2.845, 6.699], [-4.79, 2.734, 7.994], [-6.64, 1.51, 8.051], [-3.273, 4.325, 8.051], [-8.922, 4.244, 6.776], [-9.874, 0.001, 8.04], [-0.04, 2.817, 8.04], [-0.991, 1.43, 6.777], [-5.124, 5.549, 7.994], [-2.546, 2.806, 9.38], [-7.367, 5.621, 9.38], [-9.088, 1.361, 9.497], [-0.826, 4.176, 9.497], [-5.782, 4.176, 9.498], [-4.131, 1.361, 9.498], [-2.41, 5.621, 9.615], [-7.503, 2.806, 9.615], [-1.654, 1.526, 10.88], [-8.253, 4.337, 10.888], [-3.292, 4.193, 10.889], [-9.791, 2.824, 10.873], [-4.996, -0.019, 10.885], [-4.909, 2.792, 10.883], [-0.117, 5.639, 10.882], [-6.618, 1.378, 10.883], [-7.525, 2.838, 12.362], [-2.39, 0.029, 12.358], [-4.103, 1.354, 12.346], [-5.805, 4.163, 12.342], [-0.838, 4.16, 12.35], [-9.069, 1.366, 12.339], [-7.356, 5.646, 12.479], [-2.586, 2.834, 12.488], [-6.531, 1.501, 13.649], [-8.332, 4.287, 13.63], [-4.847, 2.873, 13.681], [-3.37, 4.325, 13.63], [-0.076, 0.035, 13.649], [-9.815, 2.871, 13.682], [-5.067, 0.027, 13.65], [-1.57, 1.486, 13.643], [-1.145, 1.523, 16.068], [-8.576, 0.178, 16.152], [-6.099, 1.541, 16.073], [-3.619, 0.161, 16.151], [-1.127, 4.333, 15.934], [-8.556, 2.959, 16.211], [-6.078, 4.342, 15.944], [-3.597, 2.944, 16.223], [-1.901, 2.969, 18.576], [-9.356, 1.558, 18.674], [-6.86, 2.971, 18.573], [-4.401, 1.553, 18.675], [-1.909, 0.142, 18.559], [-9.347, 4.378, 18.656], [-6.867, 0.145, 18.56], [-4.39, 4.375, 18.659], [-2.71, 4.385, 21.135], [-0.231, 2.978, 21.135], [-7.666, 4.385, 21.135], [-5.188, 2.978, 21.135], [-2.71, 1.57, 21.135], [-0.231, 0.163, 21.135], [-7.666, 1.57, 21.135], [-5.188, 0.163, 21.135], [-1.057, 1.57, 23.502], [-8.492, 0.163, 23.502], [-6.014, 1.57, 23.502], [-3.536, 0.163, 23.502], [-1.057, 4.385, 23.502], [-8.492, 2.978, 23.502], [-6.014, 4.385, 23.502], [-3.536, 2.978, 23.502]]}, "structure_relaxed_by_DFT": {"cell_angstrom": [[0.0, 5.63, 0.0], [-9.913, 0.0, 0.0], [0.0, 0.0, 29.002]], "elements": ["Mo", "Mo", "N", "N", "N", "N", "Mo", "Mo", "Mo", "N", "N", "N", "Mo", "Mo", "N", "Mo", "Mo", "Mo", "N", "N", "N", "N", "Mo", "Mo", "N", "N", "N", "Mo", "Mo", "Mo", "Mo", "N", "Mo", "Mo", "N", "N", "N", "N", "Mo", "Mo", "N", "N", "Mo", "N", "Mo", "Mo", "Mo", "N", "Au", "Au", "Au", "Au", "Au", "Au", "Au", "Au", "Au", "Au", "Au", "Au", "Au", "Au", "Au", "Au", "Au", "Au", "Au", "Au", "Au", "Au", "Au", "Au", "Au", "Au", "Au", "Au", "Au", "Au", "Au", "Au"], "positions_angstrom": [[-7.475, 2.851, 6.731], [-2.439, 0.038, 6.731], [-3.948, 1.352, 6.703], [-5.965, 4.166, 6.704], [-2.324, 4.293, 5.5], [-7.59, 1.477, 5.5], [-7.416, 0.028, 6.699], [-2.496, 2.845, 6.699], [-4.79, 2.734, 7.994], [-6.64, 1.51, 8.051], [-3.273, 4.325, 8.051], [-8.922, 4.244, 6.776], [-9.874, 0.001, 8.04], [-0.04, 2.817, 8.04], [-0.991, 1.43, 6.777], [-5.124, 5.549, 7.994], [-2.546, 2.806, 9.38], [-7.367, 5.621, 9.38], [-9.088, 1.361, 9.497], [-0.826, 4.176, 9.497], [-5.782, 4.176, 9.498], [-4.131, 1.361, 9.498], [-2.41, 5.621, 9.615], [-7.503, 2.806, 9.615], [-1.655, 1.532, 10.879], [-8.264, 4.342, 10.875], [-3.307, 4.186, 10.876], [-9.819, 2.84, 10.884], [-4.996, 0.032, 10.928], [-4.923, 2.845, 10.922], [-0.099, 5.657, 10.886], [-6.608, 1.375, 10.877], [-7.511, 2.833, 12.321], [-2.432, 0.019, 12.318], [-4.107, 1.373, 12.35], [-5.807, 4.175, 12.356], [-0.828, 4.17, 12.349], [-9.088, 1.362, 12.349], [-7.39, 5.635, 12.452], [-2.542, 2.827, 12.46], [-6.515, 1.512, 13.576], [-8.363, 4.309, 13.588], [-4.818, 2.882, 13.67], [-3.407, 4.336, 13.571], [-0.15, 0.069, 13.64], [-9.802, 2.897, 13.665], [-5.118, 0.063, 13.642], [-1.572, 1.49, 13.597], [-0.937, 1.486, 16.136], [-8.412, 0.099, 16.109], [-5.9, 1.494, 16.13], [-3.453, 0.092, 16.095], [-1.004, 4.295, 15.937], [-8.402, 2.878, 16.168], [-5.953, 4.299, 15.942], [-3.445, 2.866, 16.187], [-1.831, 2.933, 18.551], [-9.282, 1.515, 18.636], [-6.789, 2.933, 18.549], [-4.328, 1.511, 18.634], [-1.844, 0.1, 18.529], [-9.275, 4.337, 18.584], [-6.8, 0.1, 18.529], [-4.318, 4.334, 18.582], [-2.73, 4.357, 21.019], [-0.252, 2.95, 21.019], [-7.687, 4.357, 21.019], [-5.208, 2.95, 21.019], [-2.73, 1.542, 21.019], [-0.252, 0.135, 21.019], [-7.687, 1.542, 21.019], [-5.208, 0.135, 21.019], [-1.078, 1.542, 23.386], [-8.513, 0.135, 23.386], [-6.035, 1.542, 23.386], [-3.556, 0.135, 23.386], [-1.078, 4.357, 23.386], [-8.513, 2.95, 23.386], [-6.035, 4.357, 23.386], [-3.556, 2.95, 23.386]]}, "run_times": ["search of a film's placings with PET-MAD (80 atoms): 66 s on 16 vCPUs (AMD EPYC).", "r²SCAN+rVV10 relaxation of a slab, 5 runs (32 to 80 atoms): 68 to 430 s each on 16 vCPUs (AMD EPYC, Intel Xeon)."]}